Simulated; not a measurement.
{"formula": "EuPt4Hg", "space_group": "F-43m", "property": "plasma frequency and Fermi velocity", "method": {"name": "r²SCAN", "program": "The DFT code and BoltzTraP2 26.3.1", "known_error": "In our tests on 28 metals, its plasma frequencies missed the measured ones by 13% in the median and were mostly too high, most of all in the magnets Fe and FeSn, at 1.7 and 2.6 times the measured."}, "notes": ["BoltzTraP2 interpolated the bands from 663 irreducible k-points. The sums over the Fermi surface are at 300 K, without spin–orbit coupling, averaged over magnetic domains. The plasma frequency is Drude's, unscreened. All electrons are taken to have one mean free path λ, which isn't calculated. Correlations that make electrons heavier are left out.", "These are the figures of the magnetic order that is given, and can change much with that order.", "The remaining notes are on the crystal's structure and ground state.", "r²SCAN puts Eu's filled 4f levels too high, which narrows the gap of a compound of divalent Eu or closes it, and its volume can be 5% too small. It also binds trivalent Eu too weakly, by about 0.6 eV for each Eu atom beyond its usual error, in our test against measurement.", "r²SCAN can choose the wrong magnetic order in a metal."], "caution": "The crystal's structure or ground state is in some doubt; see the notes after the results.", "values": {"plasma_frequency_eV": 3.65, "rms_fermi_velocity_1e5_m_per_s": 3.34, "resistivity_times_mean_free_path_1e-16_ohm_m2": 13.9}, "structure": {"cell": {"a": 7.632}, "sites": [["Eu", "4a", 0, 0, 0], ["Pt", "16e", 0.6245, 0.6245, 0.6245], ["Hg", "4c", 0.25, 0.25, 0.25]], "relaxed_in": "r²SCAN", "starting_structure": "a calculated one from the Open Quantum Materials Database"}, "ground_state": {"method": "r²SCAN", "program": "dft", "energy_above_hull_meV_per_atom": 0, "magnetic_order": "antiferromagnetic"}, "notes_on_the_results": {"notes": ["On their own k-mesh, these sums have 0.85 states per eV and atom at the Fermi level.", "The remaining notes are on the crystal's structure and ground state.", "Spin–orbit coupling takes the ground state's density of states at the Fermi level from 0.87 to 1.05 per eV per atom. So large a change may come from a sharp peak, and is then unreliable."]}, "run_times": {"this_property": ["r²SCAN single point with band energies, 8 runs (12 atoms, 512 k-points, spin-polarised): from 70 s (bands at 98 k-points) to 6.4 min (bands at 290 k-points) on 16 vCPUs, summing to 35 min.", "BoltzTraP2, band interpolation and Boltzmann transport, 4 runs (12 atoms): from 12 s (24 bands, 48 irreducible k-points) to 17 s (26 bands, 663 irreducible k-points) on 4 vCPUs (AMD EPYC), summing to 58 s.", "Together these used 9.5 vCPU-hours."]}}